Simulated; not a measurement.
{"formula": "MgCd2ZnTe4", "space_group": "I-4", "property": "phonon spectrum", "method": {"name": "harmonic phonons by finite displacements in r²SCAN+rVV10", "program": "The DFT code for the forces and phonopy 4.13 for the interpolation, with our own scripts for the force constants and sums", "known_error": "In our tests of r²SCAN on insulators without moments, the highest optical frequency at Γ, without any longitudinal shift, was typically 1.3% from the measured one (91 crystals) and the entropy at 298 K 1.2% (62), with nine in ten within about 6 and 4%, but one soft polar mode was 30% too low."}, "notes": ["The force constants are from frozen waves at 4 distinct wavevectors, on a superlattice that is at least 12 Å across.", "The LO–TO splitting is from Born charges and ε∞ found by perturbation theory with r²SCAN.", "The optical frequencies at Γ are without the shift of the longitudinal modes.", "The sums over the modes are given whether or not the crystal survives to each temperature, and leave out anharmonicity and thermal expansion.", "An instability between the calculated wavevectors could be missed, as could a weak one to a uniform strain.", "The Debye temperature is that of a Debye spectrum with the same mean frequency, and can lie far from the usual one, which rests on the sound waves.", "The dispersion's lines are in the reciprocal axes of the conventional cell, and run from Γ up to the wave that doubles the primitive cell. A point with * is interpolated, which is least sure for the lowest branches, and can make a real mode imaginary. At ζ = 0 the longitudinal modes have their shift for that direction.", "Wavevectors q are in the reciprocal axes of the conventional cell.", "The values leave out spin–orbit coupling.", "The remaining notes are on the crystal's structure and ground state.", "The gap in r²SCAN+rVV10 is typically 20 to 30% too narrow, by our tests.", "With spin–orbit coupling a gap in r²SCAN+rVV10 is usually too narrow, so it needn't be nearer the real one than the gap without."], "values": {"has_imaginary_modes": false, "highest_frequency_cm-1": 274, "optical_frequencies_at_gamma_cm-1": [40, 40, 51, 57, 64, 64, 121, 124, 134, 134, 134, 143, 147, 147, 150, 168, 168, 175, 250, 250, 262], "highest_longitudinal_frequency_at_gamma_cm-1": 274, "frequencies_at_zone_boundary_cm-1": {"q = (1/2, 1/2, 0)": [31, 31, 32, 33, 39, 42, 57, 63, 99, 105, 120, 121, 142, 144, 144, 145, 148, 152, 168, 170, 178, 252, 256, 264], "q = (0, 0, 1)": [33, 33, 38, 38, 41, 42, 51, 51, 80, 89, 131, 132, 140, 140, 146, 146, 146, 156, 169, 169, 185, 254, 254, 272], "q = (1/2, 0, 1/2)": [34, 39, 42, 45, 49, 53, 63, 64, 84, 93, 114, 119, 134, 143, 149, 150, 150, 152, 170, 174, 176, 254, 255, 260]}, "dispersion_cm-1": {"(ζ, 0, 0)": {"ζ = 0": [0, 0, 0, 40, 40, 51, 57, 64, 65, 121, 124, 134, 134, 138, 143, 147, 150, 151, 168, 175, 178, 250, 262, 262], "ζ = 1/4*": [22, 26, 39, 42, 46, 51, 53, 63, 66, 115, 115, 128, 135, 142, 146, 147, 150, 151, 169, 174, 177, 251, 259, 261], "ζ = 1/2*": [34, 40, 40, 42, 52, 55, 61, 64, 80, 102, 104, 124, 132, 143, 149, 150, 151, 151, 170, 174, 176, 254, 257, 259], "ζ = 3/4*": [36, 38, 39, 42, 46, 50, 52, 56, 86, 92, 115, 127, 137, 145, 147, 148, 149, 154, 170, 172, 179, 254, 256, 265], "ζ = 1": [33, 33, 38, 38, 41, 42, 51, 51, 80, 89, 131, 132, 140, 140, 146, 146, 146, 156, 169, 169, 185, 254, 254, 272]}, "(ζ, ζ, 0)": {"ζ = 0": [0, 0, 0, 40, 40, 51, 57, 64, 65, 121, 124, 134, 134, 138, 143, 147, 150, 151, 168, 175, 178, 250, 262, 262], "ζ = 1/8*": [13, 20, 31, 41, 44, 50, 54, 63, 65, 118, 119, 130, 138, 139, 143, 148, 149, 153, 168, 174, 178, 251, 260, 261], "ζ = 1/4*": [24, 36, 39, 42, 49, 51, 54, 61, 67, 114, 115, 125, 138, 142, 145, 147, 150, 153, 169, 173, 177, 253, 258, 259], "ζ = 3/8*": [31, 34, 36, 40, 41, 46, 53, 63, 84, 114, 117, 120, 140, 143, 145, 147, 149, 151, 170, 171, 177, 254, 255, 262], "ζ = 1/2": [31, 31, 32, 33, 39, 42, 57, 63, 99, 105, 120, 121, 142, 144, 144, 145, 148, 152, 168, 170, 178, 252, 256, 264]}, "(0, 0, ζ)": {"ζ = 0": [0, 0, 0, 40, 40, 51, 58, 64, 64, 121, 124, 134, 134, 134, 146, 147, 147, 157, 168, 168, 184, 250, 250, 274], "ζ = 1/4*": [12, 12, 21, 40, 40, 50, 56, 62, 62, 122, 124, 129, 136, 136, 147, 147, 148, 156, 168, 168, 184, 250, 250, 274], "ζ = 1/2*": [22, 22, 40, 40, 40, 47, 54, 57, 57, 115, 127, 128, 138, 138, 146, 146, 149, 156, 168, 168, 184, 252, 252, 273], "ζ = 3/4*": [30, 30, 39, 39, 43, 44, 53, 53, 66, 101, 130, 131, 140, 140, 146, 146, 147, 156, 169, 169, 184, 253, 253, 273], "ζ = 1": [33, 33, 38, 38, 41, 42, 51, 51, 80, 89, 131, 132, 140, 140, 146, 146, 146, 156, 169, 169, 185, 254, 254, 272]}}, "density_of_states": {"bin_width_cm-1": 20, "percent_of_modes": [0, 11, 19, 5, 3, 9, 6, 21, 12, 0, 0, 0, 9, 4]}, "mean_frequency_cm-1": 123, "mean_frequency_by_element_cm-1": {"Mg": 233, "Cd": 95, "Zn": 134, "Te": 106}, "debye_temperature_of_the_mean_frequency_K": 236, "widest_gap_cm-1": 65, "branch_groups": [{"branches": 18, "range_cm-1": [0, 157], "kinetic_energy_percent": {"Te": 59, "Cd": 33}}, {"branches": 3, "range_cm-1": [168, 185], "kinetic_energy_percent": {"Zn": 62, "Te": 37}}, {"branches": 3, "range_cm-1": [250, 274], "kinetic_energy_percent": {"Mg": 87, "Te": 12}}], "zero_point_energy_meV_per_atom": 22.8, "vibrational_free_energy_meV_per_atom": {"50 K": 21, "100 K": 14, "200 K": -14, "298 K": -54, "600 K": -220, "1000 K": -499}, "vibrational_entropy_J_per_K_mol_atoms": {"50 K": 8.7, "100 K": 19.3, "200 K": 34.0, "298 K": 43.4, "600 K": 60.5, "1000 K": 73.2}, "isochoric_heat_capacity_J_per_K_mol_atoms": {"50 K": 11.6, "100 K": 18.8, "200 K": 23.0, "298 K": 24.0, "600 K": 24.7, "1000 K": 24.9}, "isochoric_specific_heat_at_298_K_J_per_g_K": 0.233, "mean_on_site_force_constant_N_per_m": {"Mg": 84, "Cd": 77, "Zn": 81, "Te": 107}, "rms_displacement_along_one_axis_at_298_K_Å": {"Mg": 0.138, "Cd": 0.147, "Zn": 0.137, "Te": 0.124}, "rms_displacement_along_one_axis_at_0_K_Å": {"Mg": 0.063, "Cd": 0.048, "Zn": 0.052, "Te": 0.042}, "rms_displacement_by_axis_at_298_K_Å": {"Mg": {"c": 0.136, "perpendicular to c": 0.139}, "Cd": {"c": 0.148, "perpendicular to c": 0.147}, "Zn": {"c": 0.136, "perpendicular to c": 0.138}, "Te": {"c": 0.123, "perpendicular to c": 0.124}}}, "structure": {"cell": {"a": 6.387, "c": 12.766}, "sites": [["Mg", "2a", 0, 0, 0], ["Cd", "2b", 0, 0, 0.5], ["Cd", "2c", 0, 0.5, 0.25], ["Zn", "2d", 0, 0.5, 0.75], ["Te", "8g", 0.2345, 0.2593, 0.8711]], "relaxed_in": "r²SCAN+rVV10", "starting_structure": "a calculated one from the Open Quantum Materials Database"}, "ground_state": {"method": "r²SCAN+rVV10", "program": "dft", "energy_above_hull_meV_per_atom": 8, "magnetic_order": "none"}, "notes_on_the_results": {"notes": ["The zone's boundary is listed only where a wave doubles the cell. The softest mode there has 49% of its kinetic energy on Te and 45% on Cd. Cd moves furthest."]}, "run_times": {"this_property": ["r²SCAN+rVV10 single point (8 atoms, 128 k-points): 21 s on 4 vCPUs (AMD EPYC).", "r²SCAN+rVV10 single point, 58 runs: from 8 s (8 atoms, 128 k-points) to 38 s (16 atoms, 64 k-points) on 16 vCPUs (AMD EPYC), summing to 21 min.", "r²SCAN DFPT permittivity and Born charges with their ground state (8 atoms, 75 k-points, 7×7×7 k-mesh for the density and further k-points of its own for the field's response): 54 s on 16 vCPUs (AMD EPYC).", "phonopy, phonon spectrum and thermal properties from given force constants (8 atoms): 2 s on 4 vCPUs (AMD EPYC).", "phonopy, phonon density of states from given force constants (8 atoms): 2 s on 4 vCPUs (AMD EPYC).", "phonopy, phonon dispersion from given force constants (8 atoms): 1 s on 4 vCPUs (AMD EPYC).", "Together these used 5.9 vCPU-hours."]}}